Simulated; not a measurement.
{"formula": "Cr4ZnGaC2", "space_group": "P-6m2", "property": "magnetic ground state among collinear orders", "method": {"name": "r²SCAN", "program": "dft", "known_error": "On metals of V to Ni other than oxides and halides in our tests, it told rightly whether a magnet has a net moment or is an antiferromagnet in 82 of 96, made strong magnets' net moments 14% too large on average, and gave moments to 13 of 22 that have no magnetic order. Its competing phases and elements may have used any of our builds. Put on one zero, their energies agreed within 0.13 meV per atom in nine of ten, but about one magnetic run in fifty ended in another state."}, "notes": ["The moments are spins alone, and a site's is that within a sphere whose radius is about 0.4 of its atom's shortest bond.", "A label such as Cr1 counts that element's sites, in the structure's order.", "The polarisation is averaged over about 0.1 eV.", "Moments that are too large can reverse the polarisation's sign, as they do in iron.", "r²SCAN puts the magnetic metals Cr, Fe and Co too low in energy beside many of their compounds, so one that has been made can seem unstable, most of all where that element is among its competing phases.", "In our tests r²SCAN made most magnetic metals' net moments too large, a few by over half. A weak moment can be several times too large, and even a large one may not be real."], "caution": "Some of these results are doubtful; see the notes after them.", "values": {"magnetic_order": "ferrimagnetic", "kind_of_order_is_decided_in_this_method": false, "net_moment_μB_per_formula_unit": 0.48, "magnetisation_T": 0.058, "site_moments_μB": {"Cr1": -1.84, "Cr2": 2.0, "Zn": -0.04, "Ga": 0.09}, "spin_polarisation_at_fermi_level_percent": 34, "list_of_orders": [{"order": "the ground state's order (spins opposed in all of the Cr1–Cr2 pairs at 2.69 Å and none of the Cr1–Cr1 pairs at 4.18 Å)", "energy_meV_per_magnetic_atom": -123}, {"order": "spins opposed in all of the Cr1–Cr2 pairs at 2.69 Å and all of the Cr1–Cr1 pairs at 4.18 Å", "energy_meV_per_magnetic_atom": -76}, {"order": "spins opposed in 2/3 of the Cr1–Cr2 pairs at 2.69 Å and all of the Cr1–Cr1 pairs at 4.18 Å (1.0 to 1.8 μB on Cr)", "energy_meV_per_magnetic_atom": -15.1}, {"order": "parallel spins (1.3 to 1.7 μB on Cr)", "energy_meV_per_magnetic_atom": 0}]}, "structure": {"cell": {"a": 2.955, "c": 12.641}, "sites": [["Cr", "2g", 0, 0, 0.3347], ["Cr", "2h", "1/3", "2/3", 0.1701], ["Zn", "1a", 0, 0, 0], ["Ga", "1d", "1/3", "2/3", 0.5], ["C", "2i", "2/3", "1/3", 0.2526]], "relaxed_in": "r²SCAN", "starting_structure": "a calculated one, made by putting other elements into a structure from the Materials Project or the Crystallography Open Database and relaxing it with the learned potential PET-OMat"}, "ground_state": {"method": "r²SCAN", "program": "dft", "energy_above_hull_meV_per_atom": 39}, "notes_on_the_results": {"notes": ["By their coarse meshes of k-points, the list's energies can be several meV off.", "The magnetic order is undecided, since the lowest states are too close to rank with confidence. One of them has opposed spins and no net moment, and the values are for another. Spins are opposed in all of the Cr1–Cr2 pairs at 2.69 Å and in none of the Cr1–Cr1 pairs at 2.95 Å.", "This is the lowest state found from 31 collinear starts. The list's distances and energies, per Cr, are from rougher runs with fewer k-points, on one structure close to the final one. With the two compared states relaxed and with the full k-points, this state lies 82 meV per Cr below the state whose large Cr spins are parallel. The list leaves out further states, from −7.0 up."]}}